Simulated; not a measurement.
{"material": "amorphous Si₅₄Al₄₆ oxide", "nominal_atomic_percent": {"Al": 16.61, "O": 63.9, "Si": 19.49}, "how_its_cells_were_made": "The learned potential PET-MAD-S 1.6 cooled 6 melts of about 97 atoms (starting temperature 3800 to 4200 K) at 84 to 92 K/ps, with its pressure corrected to DFT's, to 45% of their starting temperature, and then to 300 K in a few ps. VASP, in r²SCAN+rVV10 without spin, then relaxed each glass's atoms and volume at 0 K. Springs kept the hot anions from pairing. So fast a quench leaves more disorder than a real glass has, and the composition may really crystallise or unmix.", "cell": "Number 5 of 6. One cell's values scatter about the glass's.", "atoms_in_the_cell": {"Al": 16, "O": 62, "Si": 19}, "structure": {"method": "A learned potential's quench, last relaxed in r²SCAN+rVV10 by our DFT code.", "cubic_cell_side_angstrom": 10.726, "positions_angstrom": {"Al": [[4.71, 5.02, 4.74], [7.14, 9.0, 8.47], [3.54, 1.29, 2.77], [5.13, 8.56, 0.04], [1.15, 7.75, 3.93], [10.51, 3.61, 7.54], [8.55, 4.66, 10.01], [9.97, 8.75, 1.96], [6.49, 7.71, 5.13], [7.56, 10.67, 5.87], [5.95, 9.75, 3.25], [9.61, 0.12, 8.25], [8.8, 0.78, 2.96], [1.76, 0.58, 6.87], [2.25, 7.73, 0.96], [9.81, 6.66, 8.37]], "O": [[8.85, 6.13, 0.18], [3.75, 7.9, 7.4], [8.17, 10.08, 7.42], [10.15, 7.39, 3.11], [2.66, 10.7, 5.44], [3.02, 2.51, 3.86], [1.86, 2.27, 6.38], [8.41, 7.74, 9.01], [6.92, 4.51, 9.63], [4.11, 7.56, 1.11], [8.33, 0.82, 0.91], [4.54, 3.62, 9.98], [9.01, 2.48, 2.93], [8.94, 3.35, 0.48], [0.81, 9.38, 4.2], [7.5, 10.35, 2.64], [1.65, 6.13, 1.05], [0.54, 2.31, 8.49], [6.42, 7.4, 10.59], [0.07, 1.61, 0.25], [9.51, 4.83, 8.56], [9.68, 2.71, 6.26], [2.85, 3.8, 1.3], [2.6, 1.92, 10.21], [5.24, 6.47, 5.67], [0.4, 7.33, 9.24], [0.29, 4.09, 2.08], [9.98, 6.99, 6.7], [8.88, 0.53, 4.82], [2.64, 10.37, 8.06], [10.68, 9.94, 9.28], [8.87, 1.48, 9.13], [10.19, 10.47, 2.47], [4.35, 1.92, 5.92], [1.48, 6.72, 5.21], [10.01, 5.36, 4.73], [6.75, 9.45, 4.92], [2.56, 7.8, 2.85], [4.87, 10.17, 6.68], [7.32, 9.94, 9.98], [3.39, 4.39, 5.65], [0.96, 4.02, 10.32], [4.99, 5.71, 8.3], [5.74, 3.29, 7.64], [7.78, 6.91, 4.31], [0.79, 4.81, 6.86], [0.45, 1.31, 4.29], [10.68, 0.35, 6.75], [0.55, 8.57, 0.85], [5.78, 9.72, 1.27], [6.42, 7.87, 7.19], [2.16, 0.27, 2.47], [4.45, 1.79, 1.37], [5.25, 8.13, 3.52], [4.73, 0.24, 3.88], [8.44, 8.64, 1.02], [5.96, 3.82, 5.0], [6.78, 1.44, 6.03], [2.44, 8.66, 10.16], [8.64, 5.1, 2.59], [4.36, 5.72, 3.19], [5.04, 9.26, 9.12]], "Si": [[0.25, 5.97, 5.93], [3.7, 2.79, 0.35], [4.2, 0.29, 5.47], [7.39, 10.12, 0.87], [3.94, 9.45, 7.9], [1.46, 4.58, 1.04], [5.04, 6.92, 7.26], [1.1, 2.43, 9.97], [5.55, 4.28, 8.9], [2.94, 2.89, 5.4], [8.01, 7.43, 10.59], [0.82, 8.72, 9.88], [9.22, 1.75, 10.65], [10.13, 1.38, 5.52], [5.86, 2.72, 6.15], [4.13, 7.22, 2.74], [9.44, 3.78, 2.13], [0.89, 0.02, 3.39], [9.08, 6.19, 3.73]]}}, "density": {"method": "The volume that VASP's r²SCAN+rVV10 gave after the learned potential's quench.", "known_error": "It was 4% from the measured density (root mean square) in 45 oxide glasses and dense films.", "g_per_cm3": 2.63}, "thermal_conductivity": {"method": "Calculated by the harmonic theory of Allen and Feldman, in r²SCAN+rVV10 without spin, by our plane-wave PAW DFT code. That relaxed the cell's atoms again at its volume, to 0.003 eV/Å, and found its force constants by perturbation theory, at 500 eV and Γ. They were interpolated to 4×4×4 wavevectors, with the long-ranged forces of the Born charges. A mode's diffusivity sums its couplings to the others by the heat flux, and we gave that sum's delta function a Gaussian's standard deviation of 1.6 meV, which is four spacings of the lower half of the modes. The modes have Bose–Einstein statistics, and the structure is frozen at every temperature. Anharmonicity, the long free paths of sound waves, any electrons' heat and a film's interfaces are left out.", "known_error": "It usually reads low, and it failed its check on films. For about 55 bulk oxide glasses at room temperature, it gave a median 0.8 of the measured value, and 0.65 to 1.1 for eight in ten. About a quarter of those were measured as diffusivities, which we multiplied by our own heat capacities. For 19 oxide and nitride films the median was 0.8 too, but that range was 0.5 to 1.6, and it predicted the changes between one laboratory's films no better than assuming none. In–Zn and In–Ga–Zn oxides read 0.45 to 0.75, and no oxide of Hf or Zr could be checked. Other temperatures are nearly unchecked, and the cold values can be much lower still, as Si₃N₄'s was at 100 K.", "at_300_k_w_per_m_k": 1.02, "along_x_y_and_z_at_300_k_w_per_m_k": [0.929, 1.05, 1.07], "by_temperature_w_per_m_k": {"100 K": 0.453, "150 K": 0.665, "200 K": 0.819, "250 K": 0.933, "300 K": 1.02, "400 K": 1.13, "500 K": 1.2, "600 K": 1.24}}, "dielectric_response": {"method": "Perturbation theory in r²SCAN+rVV10 by our DFT code, on a shifted 2×2×2 mesh, with the ions' part from the harmonic modes at Γ. One soft mode can dominate that part in a cell.", "known_error": "These weren't themselves checked against measurements. In 356 oxide cells both constants were a median 2% above those of a method in VASP, whose static constant erred by about 25% against measured oxides. That one was 1.6 to 1.8 times too high for five of nine films with much La or Zr, and only 0.4 to 0.6 of the four highest measured constants, those of Nb₂O₅, SrTa₂O₆, LaLuO₃ and a bismuth borate.", "electronic_dielectric_constant": 2.44, "static_dielectric_constant": 5.97, "mean_born_charges_e": {"Al": 2.77, "O": -1.68, "Si": 3.14}}, "run_times": ["r²SCAN+rVV10 relaxation, perturbation theory with a field and Allen–Feldman sums in our DFT code (97 atoms): 381 s on 16 vCPUs (AMD EPYC)."]}